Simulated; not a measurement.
{"formula": "Mg2Co6C", "space_group": "Fm-3m", "property": "plasma frequency and Fermi velocity", "method": {"name": "r²SCAN", "program": "The DFT code and BoltzTraP2 26.3.1", "known_error": "In our tests on 28 metals, its plasma frequencies missed the measured ones by 13% in the median and were mostly too high, most of all in the magnets Fe and FeSn, at 1.7 and 2.6 times the measured."}, "notes": ["BoltzTraP2 interpolated the bands from 73 irreducible k-points. The sums over the Fermi surface are at 300 K, without spin–orbit coupling. The plasma frequency is Drude's, unscreened. All electrons are taken to have one mean free path λ, which isn't calculated. Correlations that make electrons heavier are left out.", "These are the figures of the magnetic order that is given, and can change much with that order.", "The remaining notes are on the crystal's structure and ground state.", "r²SCAN puts the magnetic metals Cr, Fe and Co too low in energy beside many of their compounds, so one that has been made can seem unstable, most of all where that element is among its competing phases.", "r²SCAN can give a metal moments that are too large, or that the real one lacks, and can choose the wrong order."], "structure": {"cell": {"a": 7.4}, "sites": [["Mg", "8c", 0.25, 0.25, 0.25], ["Co", "24e", 0.2577, 0, 0], ["C", "4a", 0, 0, 0]], "relaxed_in": "r²SCAN", "starting_structure": "a calculated one from the Alexandria database"}, "values": {"plasma_frequency_eV": 3.34, "rms_fermi_velocity_1e5_m_per_s": 2.95, "resistivity_times_mean_free_path_1e-16_ohm_m2": 14.4, "spin_polarisation_of_current_percent": 36}, "ground_state": {"method": "r²SCAN", "program": "dft", "energy_above_hull_meV_per_atom": 160, "magnetic_order": "ferromagnetic"}, "notes_on_the_results": {"notes": ["The mean plasma frequency is 2.76 eV for the majority spin and 1.88 eV for the minority spin, which add in squares. In these sums the two spins have 0.30 and 0.26 states per eV and atom, with root-mean-square velocities of 3.33 and 2.44 × 10⁵ m/s. With one relaxation time, the current's spin polarisation is 36%, in favour of the majority spin."]}, "run_times": {"this_property": ["r²SCAN single point with band energies (9 atoms, 1,024 k-points, bands at 35 k-points, spin-polarised): 31 s on 4 vCPUs (Intel Xeon).", "r²SCAN single point with band energies, 2 runs (9 atoms, 1,024 k-points, spin-polarised): 11 s (bands at 73 k-points) and 16 s (bands at 320 k-points) on 16 vCPUs (AMD EPYC).", "BoltzTraP2, band interpolation and Boltzmann transport, 2 runs (9 atoms, 15 bands): 16 s (73 irreducible k-points) and 17 s (35 irreducible k-points) on 4 vCPUs (AMD EPYC).", "Together these used 11 vCPU-minutes."]}}